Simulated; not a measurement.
{"formula": "LiInSe2", "space_group": "Pna2_1", "property": "lattice thermal conductivity", "of": {"temperature_K": 600}, "method": {"name": "the phonons' Boltzmann equation with three-phonon, four-phonon and isotope scattering, and wave-like tunnelling between branches, on forces from r²SCAN+rVV10", "program": "The DFT code, phono3py 4.13 and FourPhonon 1.3, with our own scripts for the force constants", "known_error": "In our tests near 300 K, some in PBEsol, crystals that were too anharmonic for this method or had imaginary modes came out at 0.3 to 4 times the measured value."}, "notes": ["The crystal is taken as perfectly ordered, and any mixing of its elements on one kind of site, as in a solid solution, would usually lower the conductivity, and greatly if their masses differ widely.", "An element's sites are numbered in the order in which the structure lists them.", "Wavevectors q are in the reciprocal axes of the conventional cell.", "The remaining notes are on the crystal's structure and ground state.", "The gap in r²SCAN+rVV10 is typically 20 to 30% too narrow, by our tests."], "caution": "Some of these results are doubtful; see the notes after them.", "values": {"conductivity_W_per_m_K": null}, "structure": {"cell": {"a": 7.22, "b": 8.419, "c": 6.824}, "sites": [["Li", "4a", 0.0872, 0.1233, 0], ["In", "4a", 0.0802, 0.6257, 0.0019], ["Se", "4a", 0.0811, 0.6307, 0.3823], ["Se", "4a", 0.0824, 0.121, 0.3722]], "relaxed_in": "r²SCAN+rVV10", "starting_structure": "a calculated one from the Materials Project"}, "ground_state": {"method": "r²SCAN+rVV10", "program": "dft", "energy_above_hull_meV_per_atom": 0, "magnetic_order": "none"}, "notes_on_the_results": {"notes": ["The conductivity isn't settled, since in displacements as large as thermal motion's at 600 K the cubic forces are 32.4% of the harmonic ones, and we trust force constants of the lattice at rest only up to 30%. Its phonons' widths are on average 3.9% of their frequencies. The fitted force constants give no imaginary phonon.", "The solution itself came to 2.18 W/(m K), as a mean over directions. That and the figures below may be far off, and count as no values. In our tests, crystals that were too anharmonic mostly came out at 0.4 to 0.9 times their measured conductivities, but CuI at 4 times. The force constants were fitted to the forces in 86 randomly displaced supercells, with Born charges found by perturbation theory with r²SCAN.", "By direction, the solution came to 2.01 W/(m K) along a, 1.99 along b and 2.54 along c.", "The heat capacity is 1.56 MJ/(m³ K). In displacements as large as classical thermal motion's, the cubic forces are 32% of the harmonic ones. The strongest bonds set that figure, which says little of a loosely held atom. Over all the modes, most of which carry little heat, the phonons' widths are on average 3.9% of their frequencies, and would be 1.3% without four-phonon scattering. Four-phonon collisions make 27% of the scattering of those that carry the heat.", "Half of the heat is carried by phonons below 29 cm⁻¹, and nine tenths below 69, in a spectrum that reaches 368 and whose widest gap runs from 228 to 324. Half is carried by free paths of over 44 nm, in modes that hold 0.86% of the heat capacity. Half is carried by phonons that are faster than 1.6 km/s, and half by those that live longer than 25 ps. These medians follow whichever modes still carry the heat, so more scattering can raise them.", "By frequency, in steps of 10 cm⁻¹ from zero, the shares of the heat are 4, 21, 29, 19, 9, 4, 4, 4 and 2%, with 4% above 90. By branch, counted from the lowest at each wavevector, the first 6 carry 27, 29, 21, 3, 2 and 2%, and the other 42 together 16%.", "These are the 8 modes with the largest shares of the heat on this mesh of 441 wavevectors, each with its number of equivalent wavevectors, its frequency, speed and lifetime, and their joint share: branch 3 at q = (0, 0, 1/9), ×2, 21 cm⁻¹, 3.7 km/s, 82 ps, 4.1%; branch 3 at q = (0, 1/7, 0), ×2, 18 cm⁻¹, 3.1 km/s, 68 ps, 2.6%; branch 3 at q = (1/7, 1/7, 1/9), ×8, 34 cm⁻¹, 2.9 km/s, 22 ps, 2.3%; branch 3 at q = (0, 1/7, 1/9), ×4, 26 cm⁻¹, 3.2 km/s, 35 ps, 2.3%; branch 2 at q = (1/7, 0, 1/9), ×4, 16 cm⁻¹, 2.1 km/s, 67 ps, 2.2%; branch 2 at q = (1/7, 1/7, 1/9), ×8, 18 cm⁻¹, 1.8 km/s, 47 ps, 2.0%; branch 2 at q = (0, 0, 1/9), ×2, 9 cm⁻¹, 1.7 km/s, 200 ps, 2.0%; branch 1 at q = (1/7, 1/7, 1/9), ×8, 17 cm⁻¹, 1.7 km/s, 50 ps, 1.9%. The modes nearest Γ also stand for the longer waves that the mesh misses, so their shares, and those of the lowest frequencies, depend on the mesh. The four-phonon rates are sampled at random, so the lifetime and share of a mode that is scattered mostly that way can be far off.", "It would be 45% higher without four-phonon scattering, 1% higher with one isotope of each element, and the same by relaxation times, which treat every collision as resisting the flow. Tunnelling between modes gives 6% of it, or 0.12 W/(m K), which is left out of the shares of the heat above. Our own correction for the longest sound waves, which phono3py's mesh samples poorly, gives 13% of the conductivity. In grains of 100 nm, whose walls scatter every phonon, it is 1.44 W/(m K), or 66% as much. That includes 0.12 W/(m K) of tunnelling, which was calculated again with the walls' scattering added to the modes' widths. Of the heat in those grains, tunnelling aside, half is carried below 35 cm⁻¹ and nine tenths below 77, and the lowest three branches carry 65%. With tunnelling, the conductivity within such a grain is 1.38 W/(m K) along a, 1.32 along b and 1.62 along c. Tunnelling isn't calculated again for the mean values without four-phonon scattering and with one isotope of each element, but is held at 0.12 W/(m K).", "By the fitted force constants, the lowest optical mode at Γ is 42 cm⁻¹, with 52% of its kinetic energy on Se (33% on Se2 and 19% on Se1) and 46% on In; and the lowest mode of the waves that double the cell, at q = (0, 1/2, 0), is 33 cm⁻¹, with 50% of its kinetic energy on Se (27% on Se2 and 23% on Se1) and 48% on In. Under 40 cm⁻¹ the fit can be off by tens of cm⁻¹, and can hide a weak instability. A mode can be low because its atoms are heavy, so these shares needn't show which atom is held most loosely.", "A separate calculation of its harmonic spectrum, by frozen waves, found no imaginary mode at its own wavevectors."]}, "run_times": {"this_property": ["Drawing of randomly displaced supercells: 2 s on 4 vCPUs (AMD EPYC).", "r²SCAN+rVV10 single point, 90 runs: from 7 s (48 atoms, 2×2×2 k-mesh) to 2.1 min (80 atoms, 12 k-points) on 16 vCPUs, summing to 42 min.", "r²SCAN DFPT permittivity and Born charges with their ground state (16 atoms, 36 k-points, further k-points of its own for the field's response): 3.3 min on 4 vCPUs (Intel Xeon 6975P-C).", "phono3py and FourPhonon, phonon Boltzmann transport with three-phonon scattering and randomly sampled four-phonon processes, after a fit of force constants to given forces (16 atoms, 441 three-phonon q-points): 3.1 min on 16 vCPUs (AMD EPYC).", "Together these used 12 vCPU-hours."]}}